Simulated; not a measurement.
{"formula": "Sb", "space_group": "R-3m", "property": "the elastic constants, and the bulk, shear and Young's moduli", "method": {"name": "small strains, starting from the crystal as relaxed in optB88-vdW", "program": "VASP 6.6.1", "run_in": "optB88-vdW", "as_run": ["VASP strained the relaxed crystal, in optB88-vdW."], "by_quantity": ["bulk modulus: optB88-vdW, Hill's mean"], "in_general": "The cell is strained slightly along each independent direction, its atoms are relaxed, and the elastic constants are read from the stresses, in the ground state's own method and magnetic order. The moduli are Hill's means for a dense polycrystal at 0 K. They say how a perfect crystal gives at first, and nothing of when it yields or breaks. Our DFT code, VASP or ABINIT gives the forces and stresses, and our own scripts fit the constants to them. Outside our DFT code they also relax the atoms, and they correct VASP's stress for its cutoff."}, "notes": ["VASP strained the relaxed crystal, in optB88-vdW."], "caution": "Some of these results are doubtful; see the notes after them.", "structure": {"cell": {"a": 4.386, "c": 11.555}, "sites": [["Sb", "6c", 0, 0, 0.2322]], "relaxed_in": "optB88-vdW", "starting_structure": "a measured one from the Crystallography Open Database"}, "values": {"bulk_modulus_in_GPa": 35, "shear_modulus_in_GPa": 24, "Young's_modulus_in_GPa": 59}, "notes_on_the_results": {"notes": ["Elastic constants in GPa (atoms relaxed under strains of about 1%, x along a and y in the plane of a and b): C₁₁ = 90.3, C₁₂ = 22.6, C₁₃ = 21.0, C₃₃ = 36.9, C₄₄ = 29.1, C₁₄ = −17.7.", "A polycrystal, by Hill's mean: bulk modulus 35.3 GPa, shear modulus 24.0 GPa, Young's modulus 58.7 GPa, Poisson's ratio 0.22. The crystal is so anisotropic that the mean is only a rough guide, since Reuss's and Voigt's bounds put the shear modulus between 19.4 and 28.6 GPa."]}, "run_times": {"this_calculation": ["The learned potential PET-OMat, finite-difference Hessian to precondition DFT's relaxation, 4 runs (2 atoms): 7 to 8 s each on 4 vCPUs (Intel Xeon), summing to 31 s.", "VASP, optB88-vdW relaxation in a fixed cell for the elastic constants, 4 runs (2 atoms, 19×19×19 k-mesh): from 6.8 min (2 steps) to 12 min (3 steps) on 16 vCPUs, summing to 33 min.", "Together these used 9.0 vCPU-hours."]}}